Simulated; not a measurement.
{"subject": "Diffusion of one Zr adatom at a close-packed step of Fe(110)", "series": ["Adatoms at a close-packed step of Fe(110), in which the adatom changes", "Zr adatoms at a close-packed step of metals' bcc (110) faces, in which the substrate's metal changes"], "substrate": "The cell has Fe₈₀ and one adatom, in 9.91 × 10.70 Å at 90°, and is 24.0 Å high. It was cut from the bcc crystal (a = 2.861 Å in RPBE), with close-packed rows along x, and its lowest 40 atoms are held. The slab is the vicinal (5 4 1) face, whose straight steps have no kinks and lie only four or five rows apart. In RPBE the slab's moments of over 0.3 μB are all parallel. The clean slab was relaxed in each semilocal method, also from one random shake, which found nothing lower by over 0.02 eV. No other reconstruction was tried, whatever the real face does.", "method": {"RPBE": "Plane-wave PAW in the DFT code, with a cutoff of 420 eV (the middle of a smooth one), 3 × 3 k-points centred on Γ, Gaussian smearing of 0.15 eV extrapolated to zero, and a dipole correction. Spin is collinear, with a free moment. Each site and saddle is converged to 0.03 eV/Å on DFT's own forces, and each saddle's DFT curvature along its path is negative or nearly zero, unless a doubt says otherwise. Forces had an SCF tolerance of 1e-6 eV an atom, which is looser than the default. Each energy had the default, and the program's search for lower electronic states. In a magnetic slab that search keeps the order of the slab's moments.", "r²SCAN+rVV10": "Converged in the same way at its own lattice constant (-0.2%), with a cutoff of 510 eV. Its points began at RPBE's, and it had no search of its own for other sites or paths.", "search": "The learned potential PET-OMat-S v1.0.0, corrected to this case's 270 RPBE points, proposed the structures. From 20 unlike places it found 5 sites and traced 9 paths between sites, and 2 exchanges with one surface atom, of which DFT followed the lowest if it came within about 0.6 eV of the hops. Every energy here is DFT's, but which sites a saddle joins, and the stability of each point in other directions, rest on that corrected potential.", "left_out": "The energies have no zero-point or thermal part, and no spin–orbit coupling. The cell is neutral, and the surface has no defects but those named."}, "known_errors": ["Against 5 measured barriers along steps, r²SCAN+rVV10's median error is 35% (0.27 eV), and against 10 measured Ehrlich–Schwoebel barriers it is 0.15 eV (120% of their mean size), with 0.68 eV the worst. PBEsol's are 39% and 136%, and RPBE's 30% and 98%. Always guessing the median measured value would err by 18% and 0.05 eV (44%), so both miss our marks. It was noticed afterwards that one measured descent probably counts from a trap at the step's brink. Counted so, r²SCAN+rVV10's median error falls to 0.10 eV (85%), which still misses. Real steps have kinks, at which descent can be easier. On flat faces, mostly of metals, r²SCAN+rVV10's barriers have a median error of 26% against 87 measurements, which misses our mark of 20%.", "Against 26 measured adsorption energies of metal atoms, nearly all on metals, r²SCAN+rVV10's median error is 26% (0.53 eV; always guessing the measured median gives 15%), and it binds too strongly in 21. That misses our mark of 10%.", "A harder search from other starts, begun on another potential, was made for 7 random cases of this sort (1 slower one had not ended, and may do worse). It changed none of 27 barriers by over 0.03 eV, and 1 more had a value in only one of the searches. Rearranged structures are only met by chance, and it met one over 0.1 eV below the usual search's lowest in none of those cases.", "In 4 random cases at steps, one more layer with a finer k-mesh and more vacuum changed barriers by a mean of 0.02 eV (4% of their mean size) and at most 0.05 eV, and adsorption energies by a mean of 0.01 eV (1% or less of their mean size) and at most 0.01 eV. It changed one case's Ehrlich–Schwoebel barriers by more, from +0.09 to -0.06 eV by a hop, and from -0.07 to -0.16 by exchange. Wider terraces weren't tried. "], "meanings": "An adsorption energy is from the clean slab and the free atom, and is negative where the atom binds. The terrace's hop runs along the step, between the first and second rows behind the edge's own. A barrier for descending counts from the lowest site at the brink, or from the terrace's if the brink has none. An Ehrlich–Schwoebel barrier is the descent's saddle less that of the terrace's hop. In an exchange the adatom takes the place of an atom of the edge, and pushes it out to the step's foot. Exchange on the terrace and along the foot isn't covered, though on some (100) faces it is the terrace's easier move.", "doubts": ["Some of these results are doubtful; see the notes after them."], "energies_eV": {"barrier for hopping on the terrace": {"RPBE": 0.105, "r²SCAN+rVV10": 0.136}, "barrier for hopping along the step's foot": {"RPBE": 0.16, "r²SCAN+rVV10": 0.195}, "Ehrlich–Schwoebel barrier, by exchange": {"RPBE": 0.607}, "energy at the step's foot, from the terrace": {"RPBE": -0.645, "r²SCAN+rVV10": -0.565}, "adsorption energy at the step's foot": {"RPBE": -6.586, "r²SCAN+rVV10": -6.808}}, "not_found": ["RPBE has no barrier for descending by a hop, as it didn't converge on the starting site.", "RPBE has no barrier for descending by exchange, as it didn't converge on the starting site."], "rates_per_second": {"about": "At 25, 100, 250 and 400 °C, for crossing one copy of that saddle from the site that its barrier counts from, by transition-state theory with no tunnelling or recrossing. Every method takes RPBE's prefactors, which treat the adatom alone, on a held slab, as a quantum harmonic oscillator. The prefactors haven't been checked against measurements, and an error of 0.1 eV in a barrier changes a rate 49-fold at 25 °C and 5.6-fold at 400 °C.", "hopping on the terrace": {"prefactor": "1.0e12, 1.0e12, 1.0e12, 1.0e12 (from vibrations of 1.2, 1.6 and 5.8 THz at the site, and 1.9 and 6.0 THz across the saddle)", "RPBE": "1.7e10, 3.9e10, 9.9e10, 1.7e11", "r²SCAN+rVV10": "5.1e9, 1.5e10, 5.0e10, 9.8e10"}, "hopping along the step's foot": {"prefactor": "1.8e12, 1.8e12, 1.8e12, 1.8e12 (from vibrations of 1.8, 2.7 and 5.2 THz at the site, and 2.8 and 5.1 THz across the saddle)", "RPBE": "3.6e9, 1.3e10, 5.2e10, 1.2e11", "r²SCAN+rVV10": "9.2e8, 4.2e9, 2.4e10, 6.3e10"}}, "sites_and_saddles_in_RPBE": {"terrace site": {"nearest_neighbours_A": "1 Fe at 2.36, 1 Fe at 2.45, 1 Fe at 2.71, 1 Fe at 2.74", "distance_beyond_the_edge's_row_A": -3.6, "height_over_the_edge's_row_A": 1.88, "most_displaced_atom_of_the_slab": "Fe, by 0.12 Å", "adatom's_Bader_charge_e": 0.86, "adatom's_Hirshfeld_moment_muB_along_the_top_layer's": -1.01, "change_in_the_work_function_eV": -0.71, "atoms_around_the_adatom_A": "Zr 0.00 0.00 0.00; Fe 0.79 0.72 -2.10; Fe -0.86 -1.62 -1.62; Fe -1.70 0.70 -1.99; Fe 1.62 -1.58 -1.55; Fe -0.08 3.00 -2.31; Fe 3.23 0.68 -1.93; Fe -0.05 -0.81 -3.81; Fe -3.30 -1.56 -1.50; Fe 0.10 -3.82 -1.12"}, "saddle on the terrace": {"energy_over_the_terrace_site_eV": 0.105, "nearest_neighbours_A": "1 Fe at 2.31, 1 Fe at 2.36", "distance_beyond_the_edge's_row_A": -3.54, "height_over_the_edge's_row_A": 1.87, "most_displaced_atom_of_the_slab": "Fe, by 0.14 Å", "adatom's_Bader_charge_e": 0.87, "adatom's_Hirshfeld_moment_muB_along_the_top_layer's": -0.95, "change_in_the_work_function_eV": -0.69, "adatom's_rough_share_of_the_motion_along_the_path": 0.93, "atoms_around_the_adatom_A": "Zr 0.00 0.00 0.00; Fe -0.43 0.79 -2.13; Fe 0.42 -1.62 -1.66; Fe 2.01 0.74 -1.97; Fe -2.02 -1.52 -1.53; Fe -2.87 0.76 -1.95; Fe 2.86 -1.53 -1.51; Fe 1.20 3.05 -2.34; Fe 1.23 -0.75 -3.81; Fe -1.28 3.09 -2.33; Fe -1.27 -0.77 -3.80; Fe -1.10 -3.79 -1.16"}, "saddle of the descent by exchange, whose barrier isn't given": {"energy_over_the_terrace_site_eV": 0.712, "nearest_neighbours_A": "1 Fe at 2.41, 1 Fe at 2.51, 1 Fe at 2.53", "distance_beyond_the_edge's_row_A": -1.12, "height_over_the_edge's_row_A": 1.67, "most_displaced_atom_of_the_slab": "Fe, by 0.82 Å", "adatom's_Bader_charge_e": 0.86, "adatom's_Hirshfeld_moment_muB_along_the_top_layer's": -0.93, "change_in_the_work_function_eV": -0.66, "adatom's_rough_share_of_the_motion_along_the_path": 0.14, "atoms_around_the_adatom_A": "Zr 0.00 0.00 0.00; Fe -1.15 0.86 -1.93; Fe 1.37 0.91 -1.90; Fe -0.20 -2.21 -1.22; Fe 2.16 -1.36 -1.40; Fe -2.53 -1.33 -1.38; Fe 0.45 -0.68 -3.53; Fe 0.45 3.16 -2.23; Fe -3.60 0.88 -1.79"}, "site at the step's foot": {"energy_over_the_terrace_site_eV": -0.645, "nearest_neighbours_A": "1 Fe at 2.41, 1 Fe at 2.56, 1 Fe at 2.60, 1 Fe at 2.75, 1 Fe at 2.87", "distance_beyond_the_edge's_row_A": 2.45, "height_over_the_edge's_row_A": 0.01, "most_displaced_atom_of_the_slab": "Fe, by 0.14 Å", "adatom's_Bader_charge_e": 0.96, "adatom's_Hirshfeld_moment_muB_along_the_top_layer's": -0.76, "change_in_the_work_function_eV": -0.39, "atoms_around_the_adatom_A": "Zr 0.00 0.00 0.00; Fe -0.65 -1.45 -1.82; Fe 0.99 0.89 -2.18; Fe -0.53 2.51 -0.46; Fe -1.51 0.88 -2.12; Fe 1.83 -1.39 -1.72; Fe 1.91 2.39 -0.48; Fe -3.09 -1.37 -1.67; Fe -2.98 2.39 -0.45; Fe 0.22 -3.67 -1.26; Fe 0.19 -0.62 -3.98; Fe 3.45 0.86 -2.12; Fe 0.21 3.20 -2.64"}, "saddle along the step's foot": {"energy_over_the_terrace_site_eV": -0.485, "nearest_neighbours_A": "1 Fe at 2.41, 1 Fe at 2.44, 1 Fe at 2.69, 1 Fe at 2.83", "distance_beyond_the_edge's_row_A": 2.49, "height_over_the_edge's_row_A": -0.01, "most_displaced_atom_of_the_slab": "Fe, by 0.15 Å", "adatom's_Bader_charge_e": 0.96, "adatom's_Hirshfeld_moment_muB_along_the_top_layer's": -0.79, "change_in_the_work_function_eV": -0.38, "adatom's_rough_share_of_the_motion_along_the_path": 0.95, "atoms_around_the_adatom_A": "Zr 0.00 0.00 0.00; Fe 0.70 -1.42 -1.82; Fe -0.17 0.96 -2.24; Fe 0.79 2.53 -0.48; Fe -1.77 -1.36 -1.73; Fe -1.64 2.48 -0.43; Fe 2.27 0.90 -2.07; Fe -2.63 0.91 -2.08; Fe 3.14 -1.37 -1.65; Fe -0.93 -3.62 -1.26; Fe 3.26 2.46 -0.43; Fe -0.97 -0.59 -3.96; Fe 1.55 -3.65 -1.26"}}, "clean_surface": {"work_function_eV": {"RPBE": 4.31, "r²SCAN+rVV10": 4.61}, "largest_Hirshfeld_moment_of_an_atom_muB": {"RPBE": 3.01, "r²SCAN+rVV10": 3.13}}, "free_atom": {"moment_muB": {"RPBE": 2.0, "r²SCAN+rVV10": 4.0}, "note": "Each is that method's lowest state, while the real atom has 2 unpaired electrons (by ASE's table)."}, "notes_on_the_results": {"doubts": ["The search in RPBE ended with a site or path that DFT hadn't converged and that might change a barrier."]}, "run_times": ["r²SCAN+rVV10 relaxation of a bulk metal in the DFT code (1 atoms): 10 s on 8 vCPUs (AMD EPYC).", "r²SCAN+rVV10 relaxation of a clean slab (80 atoms): 50 s on one H100.", "RPBE relaxation of a bulk metal in the DFT code (1 atoms): 7 s on 8 vCPUs (AMD EPYC).", "RPBE relaxation of a clean slab, 2 runs (80 atoms): 13 to 34 s each on one H100.", "search for sites and paths on the learned potential PET-OMat-S v1.0.0 (81 atoms): 363 s on 8 vCPUs (AMD EPYC).", "RPBE single points that steer the search in the DFT code, 17 runs (81 atoms): 16 to 39 s each on one H100.", "search for sites and paths on the learned potential PET-OMat-S v1.0.0, corrected to the DFT points so far, 6 runs (81 atoms): 354 to 7,237 s each on 8 vCPUs (AMD EPYC, Intel Xeon).", "RPBE points that settle a minimum, and its search for lower states, in the DFT code, 14 runs (81 atoms): 35 to 131 s each on one H100.", "RPBE points that settle a saddle, and its search for lower states, in the DFT code, 19 runs (81 atoms): 42 to 224 s each on one H100.", "search for sites and paths on the learned potential PET-OMat-S v1.0.0, corrected to the DFT points so far, 6 runs (81 atoms): 433 to 1,949 s each on 16 vCPUs (AMD EPYC, Intel Xeon).", "RPBE single point of a clean slab, with the search for lower states, in the DFT code (80 atoms): 22 s on one H100.", "RPBE states of a free atom in the DFT code (1 atoms): 22 s on 8 vCPUs (AMD EPYC).", "RPBE single points for the adatom's vibrations in the DFT code, 4 runs (81 atoms): 38 to 57 s each on one H100.", "r²SCAN+rVV10 single point of a clean slab, with the search for lower states, in the DFT code (80 atoms): 30 s on one H100.", "r²SCAN+rVV10 states of a free atom in the DFT code (1 atoms): 112 s on 8 vCPUs (AMD EPYC).", "r²SCAN+rVV10 points that settle a saddle, and its search for lower states, in the DFT code, 2 runs (81 atoms): 61 to 74 s each on one H100.", "r²SCAN+rVV10 points that settle a minimum, and its search for lower states, in the DFT code, 2 runs (81 atoms): 58 to 88 s each on one H100."]}